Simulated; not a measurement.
{"formula": "YGa2Ge2", "space_group": "P-3m1", "property": "Bader charges", "method": {"name": "r²SCAN, with Bader's analysis of the density", "program": "our DFT code", "known_error": "In our tests on over 100 crystals, our DFT code's and VASP's mean charges of an element differed by 0.01 e in the median, and by about 0.3 e at most, in perchlorates, where our DFT code's match a calculation with all the electrons."}, "notes": ["A Bader charge is not an oxidation state: in a salt it's usually smaller, and in an alloy it also counts how the atoms share the space.", "Our own script averages the atoms' charges, and gives any maximum of the density on a bond between two like atoms of a non-metal or metalloid to those atoms.", "Electrons between the atoms, as in an electride, count as an atom's unless the density has a maximum there."], "values": {"mean_charges_e": {"Y": 1.67, "Ga": 0.2, "Ge": -1.04}, "mean_basin_volumes_Å3": {"Y": 16.8, "Ga": 18.4, "Ge": 25.8}}, "structure": {"cell": {"a": 4.336, "c": 6.464}, "sites": [["Y", "1a", 0, 0, 0], ["Ga", "2d", "1/3", "2/3", 0.3434], ["Ge", "2d", "1/3", "2/3", 0.7361]], "relaxed_in": "r²SCAN", "starting_structure": "a calculated one from the Alexandria database"}, "ground_state": {"method": "r²SCAN", "program": "our DFT code", "energy_above_hull_meV_per_atom": 52, "magnetic_order": "none"}, "run_times": {"this_property": ["Our DFT code, r²SCAN single point with Bader charges (5 atoms, 972 k-points): 26 s on 4 vCPUs (Intel Xeon)."]}}